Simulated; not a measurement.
{"formula": "MgFeSiO4", "space_group": "Pnma", "property": "lattice thermal conductivity", "of": {"temperature_K": 600}, "method": {"name": "the phonons' Boltzmann equation with three-phonon, four-phonon and isotope scattering but none by spins, and wave-like tunnelling between branches, on forces from r²SCAN+U", "program": "The DFT code, phono3py 4.13 and FourPhonon 1.3, with our own scripts for the force constants", "known_error": "In our test of r²SCAN near 300 K on 7 crystals with such strongly damped phonons, it was typically a factor of 1.4 from the measured value, and mostly too low. None of those was a metal or a magnet, or held hydrogen."}, "notes": ["The crystal is taken as perfectly ordered, and any mixing of its elements on one kind of site, as in a solid solution, would usually lower the conductivity, and greatly if their masses differ widely.", "The conductivity is a mean over directions, for the perfect lattice as it is at 0 K, whether or not that survives to this temperature.", "The force constants were fitted to the forces in 50 randomly displaced supercells, with Born charges found by perturbation theory with PBEsol+U, on the crystal as relaxed in that, with a U of 3.5 eV on Fe.", "The forces are those of the antiferromagnetic state that was calculated, at 0 K. Heat that the spins carry is left out, and so is their scattering of phonons. That scattering would lower the lattice's part, above all where the spins are disordered. In our test at 300 K, MnF₂, MnO and MnTe, and NiO and Fe₂O₃ with a U, came out at 0.7 to 1.4 times their measured conductivities, but Cr₂O₃ at 3.4 times.", "The strongest bonds set the cubic forces' share, which says little of a loosely held atom.", "The carriers' medians are weighted by the heat that each mode carries, and that of the free path needn't be the product of the other two. These medians follow whichever modes still carry the heat, so more scattering can raise them.", "Branches are counted from the lowest at each wavevector.", "The phonons' mesh has 189 wavevectors, and a listed mode's share of the heat is that of all its equivalent wavevectors together. The modes nearest Γ also stand for the longer waves that the mesh misses, so their shares, and those of the lowest frequencies, depend on the mesh.", "Tunnelling between branches is in the conductivity, and is left out of the shares of the heat and of the medians.", "An element's sites are numbered in the order in which the structure lists them.", "The heat capacity and the diffusivity too are the vibrations' alone.", "Wavevectors q are in the reciprocal axes of the conventional cell.", "The remaining notes are on the crystal's structure and ground state.", "In our tests on oxides, the gap in r²SCAN with a U missed measured ones by 0.5 eV on average, and was about as often too wide as too narrow.", "r²SCAN+U can choose the wrong magnetic order, or give one to a crystal that really has none."], "caution": "Some of these results are doubtful; see the notes after them.", "structure": {"cell": {"a": 10.32, "b": 5.982, "c": 4.832}, "sites": [["Mg", "4c", 0.2226, 0.25, 0.4939], ["Fe", "4a", 0, 0, 0], ["Si", "4c", 0.4017, 0.25, 0.9301], ["O", "4c", 0.0498, 0.25, 0.7014], ["O", "4c", 0.4024, 0.25, 0.2672], ["O", "8d", 0.1676, 0.5342, 0.285]], "relaxed_in": "r²SCAN+U (U = 2.5 eV on Fe)", "starting_structure": "a calculated one from the Materials Project"}, "values": {"conductivity_W_per_m_K": 3.5, "conductivity_by_axis_W_per_m_K": {"a": 2.4, "b": 3.9, "c": 4.1}, "isotopically_pure_conductivity_W_per_m_K": 3.5, "conductivity_in_100_nm_grains_W_per_m_K": 2.9, "conductivity_by_axis_within_one_100_nm_grain_W_per_m_K": {"a": 2.0, "b": 3.3, "c": 3.4}, "frequency_below_which_heat_is_carried_in_100_nm_grains_cm-1": {"50%": 95, "90%": 318}, "percent_of_heat_by_the_lowest_three_branches_in_100_nm_grains": 58, "lattice_thermal_diffusivity_mm2_per_s": 0.99, "isochoric_heat_capacity_MJ_per_m3_K": 3.48, "heat_carriers": {"median_free_path_nm": 13, "median_speed_km_per_s": 3.8, "median_lifetime_ps": 3.0, "percent_of_heat_capacity_that_carries_half_the_heat": 0.63}, "frequency_below_which_heat_is_carried_cm-1": {"50%": 81, "90%": 274}, "percent_of_heat_by_frequency_cm-1": {"0 to 100": 61, "100 to 150": 19, "150 to 200": 5, "200 to 250": 4, "250 to 300": 2, "300 to 350": 1, "350 to 400": 1, "400 to 450": 1, "450 to 500": 1, "over 500": 4}, "percent_of_heat_by_branch": {"1": 20, "2": 29, "3": 16, "4": 7, "5": 4, "6": 1, "7 to 84": 23}, "modes_that_carry_the_most_heat": [{"branch": 3, "at": "q = (0, 0, 1/9)", "equivalent_wavevectors": 2, "frequency_cm-1": 68, "speed_km_per_s": 8.7, "lifetime_ps": 9.7, "percent_of_heat": 5.9}, {"branch": 2, "at": "q = (1/3, 0, 1/9)", "equivalent_wavevectors": 4, "frequency_cm-1": 59, "speed_km_per_s": 4.2, "lifetime_ps": 15, "percent_of_heat": 5.1}, {"branch": 2, "at": "q = (0, 1/7, 1/9)", "equivalent_wavevectors": 4, "frequency_cm-1": 51, "speed_km_per_s": 4.5, "lifetime_ps": 17, "percent_of_heat": 5.1}, {"branch": 3, "at": "q = (0, 1/7, 0)", "equivalent_wavevectors": 2, "frequency_cm-1": 60, "speed_km_per_s": 7.2, "lifetime_ps": 8.3, "percent_of_heat": 3.7}, {"branch": 4, "at": "q = (1/3, 0, 0)", "equivalent_wavevectors": 2, "frequency_cm-1": 75, "speed_km_per_s": 6.5, "lifetime_ps": 4.7, "percent_of_heat": 2.6}, {"branch": 1, "at": "q = (1/3, 1/7, 1/9)", "equivalent_wavevectors": 8, "frequency_cm-1": 60, "speed_km_per_s": 3.8, "lifetime_ps": 5.3, "percent_of_heat": 2.5}, {"branch": 2, "at": "q = (1/3, 1/7, 1/9)", "equivalent_wavevectors": 8, "frequency_cm-1": 68, "speed_km_per_s": 4.0, "lifetime_ps": 4.8, "percent_of_heat": 2.5}, {"branch": 3, "at": "q = (0, 1/7, 1/9)", "equivalent_wavevectors": 4, "frequency_cm-1": 84, "speed_km_per_s": 7.4, "lifetime_ps": 2.9, "percent_of_heat": 2.4}], "heat_capacity_weighted_anharmonic_linewidth_percent_of_frequency": 4.4, "cubic_forces_at_classical_thermal_displacements_percent_of_harmonic": 20, "four_phonon_percent_of_heat_carrying_phonons_scattering": 11, "tunnelling_percent_of_conductivity": 21}, "ground_state": {"method": "r²SCAN+U", "program": "dft", "energy_above_hull_meV_per_atom": 2, "magnetic_order": "antiferromagnetic"}, "notes_on_the_results": {"notes": ["The conductivity would be 10% higher without four-phonon scattering, and unchanged in the relaxation-time approximation.", "Our own correction for the longest sound waves, which phono3py's mesh samples poorly, gives 13% of the conductivity.", "The grains' walls are taken to scatter every phonon. The conductivity in grains includes 0.74 W/(m K) of tunnelling, which was calculated again with the walls' scattering added to the modes' widths. The values by axis within one grain include tunnelling.", "Tunnelling isn't calculated again for the mean values without four-phonon scattering and with one isotope of each element, but is held at 0.74 W/(m K).", "By the fitted force constants, the lowest optical mode at Γ is 82 cm⁻¹, moving the atoms mostly along b, with 58% of its kinetic energy on Fe, 24% on O (13% on O3) and 11% on Si; and the lowest mode of the waves that double the cell, at q = (1/2, 0, 0), is 59 cm⁻¹, moving the atoms mostly along b, with 41% of its kinetic energy on Fe, 34% on O (17% on O3), 15% on Si and 11% on Mg. A mode can be low because its atoms are heavy, so these shares needn't show which atom is held most loosely.", "At 600 K its phonons are strongly damped. Heat then also shifts their frequencies, which is left out, and can change the value by a third or more.", "A separate calculation of its harmonic spectrum, by frozen waves, found no imaginary mode at its own wavevectors."]}, "run_times": {"this_property": ["Drawing of randomly displaced supercells: 3 s on 4 vCPUs (AMD EPYC).", "r²SCAN+U single point, 54 runs (spin-polarised): from 42 s (112 atoms, 4 k-points) to 8.2 min (140 atoms, 4 k-points) on 16 vCPUs, summing to 2.0 h.", "PBEsol+U single point, 2 runs (28 atoms, 36 k-points, spin-polarised): 15 to 56 s each on 4 vCPUs (Intel Xeon).", "PBEsol+U single point (28 atoms, 140 k-points, spin-polarised): 35 s on 16 vCPUs (Intel Xeon).", "PBEsol+U search for the lowest filling of the orbitals (28 atoms, 8 k-points, spin-polarised, light settings): 54 s on 4 vCPUs (Intel Xeon).", "PBEsol+U relaxation (28 atoms, 36 k-points, spin-polarised, 5 steps): 31 s on 16 vCPUs (Intel Xeon).", "PBEsol+U single point with band energies, 2 runs (28 atoms, 140 k-points, spin-polarised): 24 s (bands at 5 k-points) and 84 s (bands at 92 k-points) on 16 vCPUs (Intel Xeon).", "PBEsol+U DFPT permittivity and Born charges with their ground state (28 atoms, 36 k-points, further k-points of its own for the field's response, spin-polarised): 5.1 min on 16 vCPUs (Intel Xeon).", "phono3py and FourPhonon, phonon Boltzmann transport with three-phonon scattering and randomly sampled four-phonon processes, after a fit of force constants to given forces (28 atoms, 189 three-phonon q-points): 5.5 min on 16 vCPUs (AMD EPYC).", "Together these used 35 vCPU-hours."]}}